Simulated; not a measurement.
{"formula": "CaSe", "space_group": "Fm-3m", "property": "the gap, split-off energies, and Rashba and valley splittings of an insulator", "method": {"name": "a study of the band edges with spin–orbit coupling, starting from the crystal as relaxed in r²SCAN+rVV10", "program": "dft", "settings": {"functional": "r2SCAN"}, "run_in": "r²SCAN with spin–orbit coupling", "as_run": ["The DFT code calculated the crystal again in r²SCAN with spin–orbit coupling, self-consistently and with no atom moved."], "in_general": "The DFT code finds the band edges self-consistently with spin–orbit coupling, on the ground state's structure. A Rashba or other linear coefficient is half the slope at which the spins' branches part, from where time reversal joins them. In r²SCAN, split-off energies lie typically 5% under the measurements in Carrier and Wei (arXiv:cond-mat/0403409). One giant Rashba splitting matches Sakano's photoemission (arXiv:1205.3005). The gaps are too narrow. The DFT code gives the levels and spins. Our own scripts take their differences and slopes, and take the crystal field out of a split-off energy by Hopfield's model."}, "notes": ["The DFT code calculated the crystal again in r²SCAN with spin–orbit coupling, self-consistently and with no atom moved.", "The crystal has an inversion, which with time reversal keeps every level twofold, so no band's spins are split."], "values": {"band_gap_with_spin–orbit_coupling_in_r²SCAN_in_eV": 2.35, "split-off_energy_of_the_valence_edge_in_r²SCAN_in_eV": 0.402, "spin_splitting_at_the_valence_edge_in_r²SCAN_in_meV": 0, "linear_coefficient_of_the_valence_edge's_spin_splitting_in_r²SCAN_in_eV_Å": 0, "share_of_Rashba's_pattern_in_the_valence_edge's_spins_in_r²SCAN_in_%": 0, "share_of_the_valence_edge's_spins_on_one_axis_in_r²SCAN_in_%": null, "overall_share_of_the_valence_edge's_spins_on_one_axis_in_r²SCAN_in_%": null, "split-off_energy_of_the_conduction_edge_in_r²SCAN_in_eV": null, "spin_splitting_at_the_conduction_edge_in_r²SCAN_in_meV": 0, "linear_coefficient_of_the_conduction_edge's_spin_splitting_in_r²SCAN_in_eV_Å": 0, "share_of_Rashba's_pattern_in_the_conduction_edge's_spins_in_r²SCAN_in_%": 0, "share_of_the_conduction_edge's_spins_on_one_axis_in_r²SCAN_in_%": null, "overall_share_of_the_conduction_edge's_spins_on_one_axis_in_r²SCAN_in_%": null, "valley_splitting_of_the_valence_edge_in_r²SCAN_in_meV": 0}, "structure": {"cell": {"a": 5.909}, "sites": [["Ca", "4a", 0, 0, 0], ["Se", "4b", 0.5, 0.5, 0.5]], "relaxed_in": "r²SCAN+rVV10", "starting_structure": "a measured one from the Crystallography Open Database"}, "notes_on_the_results": {"notes": ["Band gap with the coupling: 2.35 eV, indirect, from Γ to X, against 2.49 eV without it.", "Without the coupling, the valence edge at Γ is a threefold level. With it, the edge there is fourfold, counting spins, and a twofold level lies 402 meV lower, which is the split-off energy.", "Without the coupling, the conduction edge isn't a threefold level that lies clear of the other bands, so it gets no split-off energy."]}, "run_times": {"this_calculation": ["r²SCAN single point, 2 runs (2 atoms): 1 s (6×6×6 k-mesh) and 1 s (9×9×9 k-mesh) on 4 vCPUs (Intel Xeon 6975P-C).", "r²SCAN single point with band energies, 2 runs (2 atoms, 6×6×6 k-mesh): 1 s (bands at 46 k-points) and 1 s (bands at 6 k-points) on 4 vCPUs.", "r²SCAN+SOC single point with band energies (2 atoms, 6×6×6 k-mesh, with a search for the band edges over many further k-points): 9 s on 4 vCPUs (Intel Xeon).", "Together these used 52 vCPU-seconds."]}}